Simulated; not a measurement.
{"formula": "Sr2ZnPdO5", "space_group": "Cmc2_1", "property": "point defect", "of": {"defect": "Al on Zn's site"}, "method": {"name": "r²SCAN supercell at one k-point, searched from several starting structures in PBEsol, relaxed in VASP, given its energies by single points in our DFT code, corrected for its size, and set against HSE06's band edges", "program": "VASP 6.6.1 for the supercells' structures, with our DFT code for their energies, our DFT code for the band edges and the permittivity, our DFT code for the search for higher spins, and pydefect 0.10.1 for the correction", "known_error": "Twenty donors' levels were 0.15 eV from measured ones on average, but the seven deeper than 0.1 eV were 0.4 off and the worst 1.4; formation energies were 0.5 eV off for Schottky and Frenkel pairs, nearly all in halides, and a like calculation of neutral oxygen vacancies was 0.8 eV off. All those tests but the oxygen vacancies' had VASP's energies for the supercells, and not our DFT code's. For those energies the cells weren't relaxed again in our DFT code, which would usually change the energies only slightly."}, "notes": ["Charges from +1 to −1 were calculated, in a supercell of 90 atoms whose images lie 10.3 Å apart. There, at one mean-value k-point, away from Γ, VASP relaxed ten defect structures with PBEsol, and then, with r²SCAN, the best at each charge that the defect held. A relaxation stops, often at its first step in the second functional, once it is predicted to gain under 4 meV more in the first or 8 meV in the second, and that gain is counted. One that runs out of steps may have up to 50 meV left. The size correction (after Kumagai and Oba) uses a static permittivity of 12.5 to 17.6 by axis.", "The remaining notes are on the crystal's structure and ground state.", "The gap of an oxide of Zn, Cd, In or tetravalent Sn in r²SCAN is often half the real one."], "caution": "Some of these results are doubtful; see the notes after them.", "values": {"host_band_gap_eV": 1.92, "stable_charges": [1, 0], "further_charges_may_be_stable": true, "transition_levels": [{"charges": "+1/0", "above_valence_band_eV": null, "below_conduction_band_eV": null}], "formation_energy_with_fermi_level_at_valence_band_top_eV": {"+1": -0.98, "0": null}, "formation_energy_with_fermi_level_in_mid_gap_eV": -0.03, "growth_for_these_energies": {"chemical_potentials_from_elements_at_0_K_eV": {"Al": -7.92, "Zn": -2.88}, "in_equilibrium_with": ["the phases into which the crystal would decompose, in its place", "solid ZnO from the Materials Project", "solid Sr₂Pd₃O₈ from Alexandria", "solid Sr₃ZnPdO₆ (structure by analogy)", "solid ZnAl₂O₄ from the Materials Project", "solid SrPd₃O₄ from the Materials Project"]}, "unpaired_electrons": {"+1": 0, "0": 1}}, "structure": {"cell": {"a": 3.28, "b": 14.184, "c": 10.296}, "sites": [["Sr", "4a", 0, 0.0998, 0], ["Sr", "4a", 0, 0.1297, 0.3717], ["Zn", "4a", 0, 0.4496, 0.2193], ["Pd", "4a", 0, 0.2174, 0.6521], ["O", "4a", 0, 0.0723, 0.6232], ["O", "4a", 0, 0.2745, 0.0289], ["O", "4a", 0, 0.2989, 0.2735], ["O", "4a", 0, 0.358, 0.678], ["O", "4a", 0, 0.4989, 0.3881]], "relaxed_in": "r²SCAN", "starting_structure": "a calculated one from the Alexandria database"}, "ground_state": {"method": "r²SCAN", "program": "our DFT code", "energy_above_hull_meV_per_atom": 63, "magnetic_order": "none"}, "notes_on_the_results": {"notes": ["Aligned by the mean electrostatic potential, HSE06's valence-band top lies 0.91 eV below r²SCAN's, and its conduction-band bottom 0.35 eV above r²SCAN's, whose gap is 0.65 eV with the supercell's settings. Unless it is said below, a deep level stays put while those edges move, so its depth changes by that edge's shift.", "The formation energies and levels are from single points in our DFT code with r²SCAN, at the same k-point, on the structures that VASP relaxed: the perfect cell's and the defect's at charges of +1, 0 and −1. The elements' energies are our DFT code's too, as the chemical potentials are. The structures, the spins, the orbitals that decide which states count and the relaxation that follows a capture are VASP's. So are r²SCAN's own gap and band edges above.", "At a charge of +1, it has 4 O at 1.72 to 1.89 Å, where Zn had 4 O at 1.87 to 2.21 Å. At a charge of 0, with one unpaired electron and 44% of the atoms' spin on two Pd, it has 4 O at 1.73 to 1.86 Å, where Zn had 4 O at 1.87 to 2.21 Å, and lies 0.3 Å off the site. At a charge of −1, with two unpaired electrons and 53% of the atoms' spin on two Pd, it has 4 O at 1.73 to 1.84 Å, where Zn had 4 O at 1.87 to 2.21 Å, and lies 0.3 Å off the site.", "By these energies the crystal can't form from O₂ at 1000 K and 1 bar (−1.10 eV for O), so, of the growths that its competing phases allow, the one that needs the least of that gas is taken, whether or not it is the best. These energies put the crystal 63 meV per atom above its competing phases of other formulas, so it is taken as level with them, which narrows the chemical potentials' range or fixes them.", "Where a closed shell's last filled and first empty orbitals lay close in energy and were at least partly localised, our DFT code relaxed it in r²SCAN both without spin and as a triplet. For the charge of −1, where they lay 0.09 eV apart, the triplet was then relaxed in VASP too, and there it lies 1.07 eV lower than the closed shell once the spread carriers have moved with the band edges (0.37 eV lower before), and so takes its place. No state with opposed spins and no net moment was sought.", "At a charge of 0 the defect can capture a hole from the valence-band top, which frees 1.45 eV. Its luminescence isn't settled, since its level (+1/0) turns on whether one of its orbitals moves with a band edge, which is in doubt, so these numbers are only for information. The atoms then move, by 1.4 amu^½ Å in mass-weighted distance, and give 0.34 eV to phonons, so the emission peaks at 1.11 eV. Of that relaxation, 0.17 eV is the correction for the cell's size, mostly for the ions' polarisation beyond it. The motion and its forces are only those within the cell. By the forces that set off that motion, the phonons' mean energy is 48 meV, and so the Huang–Rhys factor is 7.0. That makes the band 0.30 eV wide at half its height in the cold, and 0.35 eV at 300 K. The two states' parabolas cross 0.92 eV up, which is the classical barrier to capture without light. Any error in HSE06's gap passes into these energies.", "This method has missed carriers that trap themselves on low-spin Co in its oxides, so it may miss one on Pd here, and a level near a band edge may in truth be deeper. Not every starting structure settled in the search for a distortion that traps an electron at a charge of +1, so a lower state at a charge of 0 may have been missed. At a charge of −1 the extra electrons spread widely from each of the search's usual starting structures that settled in PBEsol, whose conduction band lies too low. So four distorted starting structures were relaxed again at a k-point where that band lies 0.17 eV higher. None gave a settled structure with those electrons localised in the gap. The triplet at that charge comes from a separate test. A DX centre isn't ruled out.", "These further numbers aren't settled. At a charge of 0 the search for a trapped electron found one that is bound by 0.62 eV, but its level reached the gap's other edge, where this method can't follow it. The distortion that traps the electron costs 0.46 eV, so that its light would peak at 0.84 eV.", "At a charge of −1, but for the move of the conduction-band bottom to HSE06's, electrons are bound hardly more deeply than in the perfect crystal, if at all, and may lie on the host. So that charge isn't counted. Whether a charge more negative than 0 is stable isn't known, since that turns on an energy that this method can't give.", "These numbers aren't settled, and are only for information. With the Fermi level at the valence-band top, the formation energy came out at 0.46 eV at a charge of 0 and 1.92 eV at −1. Counted from the valence-band top, the runs put the level (+1/0) at 1.45 eV and the level (0/−1) at 1.46 eV.", "With the Fermi level less than 0.98 eV above the valence-band top its energy is below zero, so it would form until it had pushed the Fermi level back. No growth is in equilibrium with so unstable a crystal. Its own atoms' chemical potentials are on average 0.06 eV higher than those that are used, and one element's may be many times that, which would shift the formation energies, but not the levels.", "The energy at a charge of 0 and the levels beside it aren't settled, since they turn on whether one of its orbitals shifts with a band edge from r²SCAN to HSE06. Each charge's spin was chosen at a k-point that splits degenerate levels, and in PBEsol unless another came close there or a triplet was run as above, so a higher one may be the true one. Only the nearest neighbours are listed, so longer bonds may be left out."]}, "run_times": {"this_property": ["Our DFT code, r²SCAN single point (18 atoms, 81 k-points): 49 s on 4 vCPUs (Intel Xeon).", "Our DFT code, HSE06 single point with band energies (18 atoms, 80 k-points, bands at 4 k-points): 2.2 min on 16 vCPUs (AMD EPYC).", "Our DFT code, r²SCAN single point with band energies (18 atoms, 80 k-points, bands at 4 k-points): 23 s on 4 vCPUs (Intel Xeon).", "Our DFT code, r²SCAN DFPT Γ-point phonons, permittivity and Born charges with their ground state (18 atoms, 120 k-points, further k-points of its own for the field's response): 76 s on 16 vCPUs (AMD EPYC).", "pydefect, finite-size charge corrections, 20 runs: 2 to 3 s each on 4 vCPUs, summing to 44 s.", "Our DFT code, r²SCAN relaxation of a supercell's atoms, to compare its spins, 2 runs (90 atoms, 1 k-point): 5.4 min (3 steps) and 25 min (spin-polarised, 12 steps) on 4 vCPUs (Intel Xeon).", "Our DFT code, r²SCAN single point, 4 runs (90 atoms, 1 k-point): from 43 s (charged cell) to 88 s (spin-polarised, charged cell) on 4 vCPUs (Intel Xeon), summing to 4.7 min.", "Its runs, timed or not, include those on the perfect crystal, and any on an element, but not those behind its hull of competing phases."]}}